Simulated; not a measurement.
{"what": "The passage of one C atom through graphene with a divacancy rebuilt as three pentagons and three heptagons.", "series": ["Non-metal atoms through graphene with a divacancy rebuilt as three pentagons and three heptagons (the atom changes)", "C atoms through openings in graphene (the opening changes)"], "method": "Plane-wave PAW DFT in VASP 6.6.1, with Gaussian smearing of 0.05 eV, and a correction of the energy for the cell's dipole. Structures, and every value that names no other method, are from r²SCAN+rVV10 on a shifted 2×2 k-mesh, at its own lattice constant. Structures, paths and vibrations are on quicker settings (450 eV, coarser grids and softer datasets), and the values under energies are single points at 500 eV. At each minimum and top the next lower total moment was tried too. So was the next higher, if the free guest and the empty sheet have that much, if moments were opposed, or if the gap for turning a spin was under 1.2 eV. Where a low-lying state had two or more unpaired electrons on separate atoms, one start with those opposed was tried as well. The values of HSE06+D3(BJ), rev-vdW-DF2, RPBE+D3(0) are single points at those structures, from r²SCAN+rVV10's lowest spin state and any of another total within 0.4 eV, and not their own minima or saddles. D3 is added by the library dftd3, with no three-body term. Each value under energies includes the change that r²SCAN+rVV10 gave on a shifted 4×4 k-mesh. The periodic cell is neutral, with one guest, and the sheet free-standing, with no substrate or field. Spin is collinear, with no spin–orbit coupling. Energies are static, with no zero-point or thermal terms, except where they say so.", "search": "The learned potential PET-MAD-S 1.6 proposed the structures: it dropped the atom on up to ten spots of each face (or of one, where they're alike) and put it at 16 random places in the sheet, all within 2.3 Å of the defect's middle, and relaxed 5 ways through, of which 1 had its minima relaxed in DFT. The minima and tops given here were then relaxed in r²SCAN+rVV10, with every atom free and the cell fixed, by our own optimiser. A hop's images were roughly relaxed across it, each with a spring to its proposed place, and its saddle was then converged with no spring. A saddle's order was tested only in the guest's own vibrations. The atom was also dropped into the widest channel in r²SCAN+rVV10 itself, and straight over the potential's best landing if that lay within the sheet and no other drop had reached it. The path is the lowest over all those hops, which may be joined through copies by symmetry. Hops that looked far lower than the highest weren't climbed. No path was tried on which the atom stays behind in place of one of the sheet's, or carries one away, so a lower route may exist.", "lab_check": "This kind missed its only measured barrier: r²SCAN+rVV10 gives 4.2 eV for H through flat graphene, four times the 1.0 eV that one lab infers for it (Sun et al., arXiv:1912.09220), perhaps of another process. H's binding to graphene is within 3% of a value inferred from its lifetime on graphite, and Si's bond in graphene's vacancy within 4% of its imaged length. Six of seven observed sites or moments are right. The exception is H on h-BN, which is seen on B in a thin film, and here rests unbonded. Nothing is checked for the chalcogenides, or for a barrier at a defect.", "known_errors": "The search can miss a lower path or minimum. Two random cases that were searched again, harder and from another seed, gave the same within 1 meV, which is too few to say how often. The cell's size is still untested for atoms. The other functionals are at the main one's lattice constant, so part of their spread is strain. In graphene and h-BN, RPBE gains about 0.8 eV for each Å by which the sheet's bonds lengthen in all, which can be most of a low barrier, and rev-vdW-DF2 a third of that. ", "definitions": "A minimum counts if the guest has pulled none of the sheet's atoms from its place and lies within 3.1 Å of the defect's axis, or else only where no other was found. A landing is the lowest such one that an atom dropped from that side relaxed into, which can lie within the sheet, or any lower one on the paths at over 0.5 Å from the middle on that side, if the way from there has the same top. A barrier is the path's top over that landing, so it leaves out the energy to get away again afterwards. The binding energy is the free atom's and the empty sheet's, less that of the deepest minimum that counts, which needn't lie on the path. A height is over the sheet's middle plane, as that lies about the atom. ", "doubts": ["Some of these results are doubtful; see the notes after them."], "empty_sheet": {"cell": "C70", "lattice_constant_A": 2.456, "faces_are_alike": true, "widest_straight_channel_radius_to_the_nuclei_A": 1.59, "buckling_A": 0.0, "cell_moment_muB": 0, "about": "It was relaxed from the lowest form that an earlier search, in our DFT code, had found from starts near the plain cut. One whose atoms have hopped to other sites could be lower."}, "free_atom_moment_muB": {"r²SCAN+rVV10": 2.0, "HSE06+D3(BJ)": 2.0, "rev-vdW-DF2": 2.0, "RPBE+D3(0)": 2.0}, "outcome": "In r²SCAN+rVV10 the top lies 4.1 eV under the free atom, so the barrier and any rate are only those of moving between two bound sites, and not of getting free. In r²SCAN+rVV10 the opening holds the atom 3.5 eV more tightly than the perfect sheet's face does, so getting away costs more than passing. The guest is one of the sheet's own elements, so it can fill an empty site, or change places with one of the sheet's atoms. Only its own passage was searched, and such an exchange may be far easier, so no rate is given.", "energies": {"barrier_from_above_eV": {"r²SCAN+rVV10": 0.36, "HSE06+D3(BJ)": 0.27, "rev-vdW-DF2": 0.53, "RPBE+D3(0)": 0.71}, "binding_energy_eV": {"r²SCAN+rVV10": 4.45, "HSE06+D3(BJ)": 4.56, "rev-vdW-DF2": 4.36, "RPBE+D3(0)": 3.93}, "top_over_the_free_atom_eV": {"r²SCAN+rVV10": -4.09, "HSE06+D3(BJ)": -4.3, "rev-vdW-DF2": -3.83, "RPBE+D3(0)": -3.22}, "deepest_minimum_over_an_adatom_on_the_perfect_sheet_eV": {"r²SCAN+rVV10": -3.45, "HSE06+D3(BJ)": -3.6, "rev-vdW-DF2": -3.02, "RPBE+D3(0)": -2.79}, "top_over_an_adatom_on_the_perfect_sheet_eV": {"r²SCAN+rVV10": -3.09, "HSE06+D3(BJ)": -3.33, "rev-vdW-DF2": -2.49, "RPBE+D3(0)": -2.09}}, "agreement": {"barrier_from_above": "The 4 functionals span 0.44 eV (122% of r²SCAN+rVV10's value), and agree on the sign.", "binding_energy": "The 4 functionals span 0.63 eV (14% of r²SCAN+rVV10's value), and agree on the sign.", "top_over_the_free_atom": "The 4 functionals span 1.08 eV (26% of r²SCAN+rVV10's value), and agree on the sign.", "note": "At the top the sheet's bonds are 0.35 Å shorter in all than at the landing. By a fit across our cases, that alone raises RPBE+D3(0)'s value by about 0.3 eV, as the sheet isn't at its own lattice constant, so the spread here isn't that of the fully relaxed methods."}, "the_guest's_vibrations_per_cm": {"about": "Harmonic, and negative where imaginary. The sheet is held still, so the top's lowest, which is taken as the one along the path, can be real. Those under about 100, or 200 for H, are within the noise.", "at_the_landing_from_above": [437, 813, 1321], "at_the_top": [212, 887, 1544]}, "what_zero_point_energy_would_add_to_the_barrier_eV": -0.01, "landing_from_above": {"height_A": 0.71, "nearest_neighbours_A": {"C": [1.34, 1.35]}, "moment_in_the_guest's_paw_sphere_muB": 0.48, "guest_bader_charge_e": 0.09, "largest_move_of_a_sheet_atom_A": 0.8, "sheet_bonds_opened": ["C–C from 1.52 to 2.38 Å"], "cell_moment_muB": {"r²SCAN+rVV10": 0.99, "HSE06+D3(BJ)": 1.0, "rev-vdW-DF2": 0.82, "RPBE+D3(0)": 0.88}, "about_the_moments": "On the finer k-mesh r²SCAN+rVV10 gives the cell 0.67 μB, so these moments come partly from the coarser one."}, "top_of_the_path": {"height_A": 0.0, "nearest_neighbours_A": {"C": [1.31, 1.31]}, "moment_in_the_guest's_paw_sphere_muB": 0.54, "guest_bader_charge_e": -0.52, "largest_move_of_a_sheet_atom_A": 0.47, "sheet_bonds_opened": ["C–C from 1.52 to 2.42 Å"], "cell_moment_muB": {"r²SCAN+rVV10": 1.0, "HSE06+D3(BJ)": 1.0, "rev-vdW-DF2": 1.0, "RPBE+D3(0)": 1.0}, "energy_of_deforming_the_sheet_alone_eV": 3.73}, "path": {"about": "From above to below, in r²SCAN+rVV10 on the quicker settings and the coarser mesh. Energies count from the landing from above, and the images' include the smearing's entropy. Images are only roughly relaxed, on springs, and can lie a few per cent over a saddle. Of two humps in a hop that mirror each other only one was climbed.", "steps": [{"minimum_eV": 0.0, "height_A": 0.71, "nearest_neighbours_A": {"C": [1.34, 1.35]}}, {"hop": "climbed", "top_eV": 0.44, "images_height_A": [0.71, 0.44, -0.0, -0.43, -0.71], "images_eV": [0.0, 0.24, 0.44, 0.25, 0.0], "images_cell_moment_muB": [1.0, 1.0, 1.0, 1.0, 1.0]}, {"minimum_eV": 0.0, "height_A": -0.71, "nearest_neighbours_A": {"C": [1.34, 1.35]}}], "crosses_this_far_from_the_axis_A": 1.8}, "structures": {"about": "Cartesian positions in Å, from r²SCAN+rVV10, of the guest and then of 24 of the sheet's atoms about its way.", "cell": [[14.737, 0.0, 0.0], [-7.368, 12.762, 0.0], [0.0, 0.0, 14.0]], "empty": ["C -1.27 3.60 0.00", "C -0.17 2.70 0.00", "C 2.36 -2.65 0.00", "C 3.62 -3.43 0.00", "C 2.42 -1.20 0.00", "C 2.42 1.20 0.00", "C 3.75 0.70 0.00", "C 1.12 3.37 0.00", "C 2.36 2.65 0.00", "C 3.75 -0.70 0.00", "C 4.97 -1.40 0.00", "C -3.48 0.72 0.00", "C -2.48 -2.90 0.00", "C -1.27 -3.60 0.00", "C -3.48 -0.72 0.00", "C -2.25 -1.50 0.00", "C -2.25 1.50 0.00", "C 1.16 -4.85 0.00", "C -0.17 -2.70 0.00", "C 1.12 -3.37 0.00", "C 0.00 0.00 0.00", "C 1.49 0.00 0.00", "C -0.74 1.29 0.00", "C -0.74 -1.29 0.00"], "landing_from_above": ["C 1.56 -0.82 1.00", "C -1.30 3.62 -0.20", "C -0.22 2.74 -0.11", "C 2.51 -2.87 0.34", "C 3.71 -3.55 0.11", "C 2.67 -1.52 0.68", "C 2.39 1.27 0.23", "C 3.69 0.65 0.30", "C 1.10 3.39 -0.06", "C 2.36 2.70 0.04", "C 3.82 -0.76 0.41", "C 5.02 -1.45 0.19", "C -3.52 0.74 -0.10", "C -2.45 -2.88 0.00", "C -1.23 -3.57 0.05", "C -3.49 -0.70 -0.05", "C -2.26 -1.47 -0.01", "C -2.34 1.56 -0.17", "C 1.18 -4.87 0.04", "C -0.12 -2.67 0.12", "C 1.17 -3.41 0.17", "C -0.21 0.17 0.10", "C 1.23 0.36 0.46", "C -0.89 1.37 -0.09", "C -0.78 -1.21 0.07"], "top_of_the_path": ["C 1.56 -0.88 0.00", "C -1.31 3.63 0.00", "C -0.23 2.75 0.00", "C 2.52 -2.91 0.00", "C 3.74 -3.59 0.00", "C 2.69 -1.54 0.00", "C 2.39 1.29 0.00", "C 3.69 0.65 0.00", "C 1.09 3.40 0.00", "C 2.36 2.72 0.00", "C 3.83 -0.76 0.00", "C 5.04 -1.45 0.00", "C -3.53 0.75 0.00", "C -2.45 -2.89 0.00", "C -1.23 -3.57 0.00", "C -3.49 -0.70 0.00", "C -2.27 -1.48 0.00", "C -2.37 1.58 0.00", "C 1.18 -4.88 0.00", "C -0.12 -2.67 0.00", "C 1.18 -3.43 0.00", "C -0.25 0.20 0.00", "C 1.22 0.39 0.00", "C -0.93 1.39 0.00", "C -0.80 -1.21 0.00"]}, "notes_on_the_results": {"doubts": ["The finer k-mesh moved r²SCAN+rVV10's barrier by 0.07 eV (19%), so it probably depends on the cell's size too."]}, "run_times": ["r²SCAN+rVV10 relaxations of the perfect sheet's unit in VASP, at eight lattice constants (2 atoms): 292 s on 8 vCPUs (AMD EPYC).", "r²SCAN+rVV10 relaxation in VASP, with any trials of other spin states, 6 runs (70 to 71 atoms): 1,728 to 22,794 s each on 16 vCPUs (AMD EPYC, Intel Xeon).", "a search for resting places and paths, by the learned potential PET-MAD-S 1.6 (71 atoms): 384 s on 8 vCPUs (AMD EPYC).", "r²SCAN+rVV10 relaxation of one image across its path, in VASP, 3 runs (71 atoms): 3,596 to 4,287 s each on 16 vCPUs (AMD EPYC, Intel Xeon).", "r²SCAN+rVV10 search for a saddle in VASP, with the guest's vibrations and any trials of other spin states there (71 atoms): 4,347 s on 16 vCPUs (Intel Xeon).", "single points in VASP, with any trials of other spin states, by r²SCAN+rVV10, rev-vdW-DF2, RPBE+D3(0), 3 runs (70 to 71 atoms): 5,606 to 13,193 s each on 16 vCPUs (AMD EPYC).", "single points in VASP, with any trials of other spin states, by r²SCAN+rVV10, HSE06+D3(BJ), 3 runs (70 to 71 atoms): 5,901 to 10,333 s each on 32 vCPUs (AMD EPYC, Intel Xeon).", "single points in VASP, with any trials of other spin states, by r²SCAN+rVV10 (70 atoms): 2,217 s on 16 vCPUs (Intel Xeon).", "the guest's vibrations by finite differences, in r²SCAN+rVV10, in VASP (71 atoms): 1,079 s on 16 vCPUs (Intel Xeon).", "single points in VASP, with any trials of other spin states, by r²SCAN+rVV10, rev-vdW-DF2, RPBE+D3(0) (1 atoms): 473 s on 8 vCPUs (AMD EPYC).", "single points in VASP, with any trials of other spin states, by r²SCAN+rVV10, HSE06+D3(BJ) (1 atoms): 333 s on 8 vCPUs (AMD EPYC).", "single points in VASP, with any trials of other spin states, by r²SCAN+rVV10 (1 atoms): 150 s on 8 vCPUs (AMD EPYC)."]}